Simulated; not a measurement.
{"formula": "Pd2Au2Zn5", "space_group": "P-1", "property": "optical response and colour of a metal", "method": {"name": "r²SCAN", "program": "dft", "known_error": "In our tests on 21 metals, its reflectance near 633 nm missed the measured one by 4 percentage points in the median, but by 19 to 28 in copper, TiN and AuAl₂, and in an earlier test by 38 in VN."}, "notes": ["The spectrum is that of independent particles, without local fields or spin–orbit coupling. The free electrons' damping isn't calculated, but taken as 0.1 eV. The transitions between bands are smeared by 0.1 eV, and their lifetimes, which would smooth peaks and dips, are left out.", "A reflectance is a flat surface's at normal incidence, and the colour is that of its mirror reflection in daylight. They and ε are means over polarisations. The film is free-standing and has that mean ε, and the sunlight is AM1.5G. The sphere is far smaller than the wavelength, and a value for a range is a mean over photon energy.", "r²SCAN puts the filled d bands of Au too high, so any transitions from them begin too low, in a true metal by some tenths of an eV.", "The lowest plasmon is taken as the first energy at which ε₁ rises through zero with an ε₂ under 2, or under 5 if that zero is sharp."], "values": {"unscreened_plasma_energy_of_free_electrons_eV": 6.65, "least_unscreened_plasma_energy_over_polarisations_eV": 6.4, "polarisation_of_plasmon_and_onset": "none, as they are those of the mean ε", "lowest_plasmon_eV": null, "interband_onset_eV": null, "reflectance_percent": {"450 nm": 51, "550 nm": 63, "633 nm": 74, "650 nm": 75}, "permittivity_at_633_nm": {"ε1": -14, "ε2": 12}, "interband_ε2": {"0.5 eV": 92, "0.75 eV": 43, "1 eV": 30, "1.25 eV": 23, "1.5 eV": 20, "2 eV": 11, "3 eV": 11, "5 eV": 5.3}, "plasmonic_quality_−ε1/ε2_at_633_nm": 1.2, "colour_CIELAB": {"L*": 84, "a*": 5, "b*": 12, "C*": 13}, "sunlight_absorbed_by_an_opaque_piece_percent": 27, "daylight_through_a_10_nm_film_percent": 36, "width_of_hyperbolic_range_eV": 0.0, "absorption_of_a_small_sphere_in_water_um2_per_um3": {"400 to 700 nm": 22, "700 to 1350 nm": 3.1}, "mean_interband_ε2_from_800_to_2500_nm": 36}, "structure": {"cell": {"a": 4.734, "b": 4.849, "c": 6.202, "alpha": 83.56, "beta": 73.96, "gamma": 78.75}, "sites": [["Pd", "2i", 0.164, 0.1864, 0.5739], ["Au", "2i", 0.2271, 0.4141, 0.1214], ["Zn", "1a", 0, 0, 0], ["Zn", "2i", 0.3178, 0.6542, 0.6601], ["Zn", "2i", 0.4094, 0.8715, 0.2306]], "relaxed_in": "r²SCAN", "starting_structure": "a calculated one from the Alexandria database"}, "ground_state": {"method": "r²SCAN", "program": "dft", "energy_above_hull_meV_per_atom": 42, "magnetic_order": "none"}, "notes_on_the_results": {"notes": ["The free electrons' plasma energy is 6.65 eV (6.9 at 39° from a, 6.6 at 48° from b and 6.4 at 50° from c). The mean ε₁ first rises through zero at 10.23 eV, but with an ε₂ of 2.3 that is too damped to count as a plasmon. With such a loss a zero counts only if its width is under a fifth of its energy, and this one's width is more than that energy. The mean ε has no plasmon up to 24 eV.", "The mean ε₂ of the transitions between bands is already over 1 at 0.3 eV, the lowest energy that is looked at, so no onset is given.", "At 633 nm, depending on the polarisation, the reflectance runs from 73 to 76%, a contrast of 3 points.", "The absorption of a small sphere of it in water has no strong, clear peak between 0.5 and 5 eV, but rises to 89 μm² per μm³ by 5 eV. The sphere's plasmon needs ε₁ near −3.5 and a small ε₂."]}, "run_times": {"this_property": ["r²SCAN single point with independent-particle optics (9 atoms, 486 k-points, 121 bands, k·p interpolation between the k-points): 81 s on 16 vCPUs (AMD EPYC)."]}}